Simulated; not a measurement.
{"formula": "MgFeGa4O8", "space_group": "Cm", "property": "lattice thermal conductivity", "of": {"temperature_K": 300}, "method": {"name": "harmonic phonons by finite displacements in r²SCAN+U", "program": "Our DFT code for the forces and phonopy 4.13 for the interpolation, with our own scripts for the force constants and sums", "known_error": "In our tests of r²SCAN, 11 of 136 crystals with a measured structure had an imaginary mode, and in 7 crystals whose lowest mode was at 20i to 73i cm⁻¹, VASP's lay within 9 cm⁻¹ of it."}, "notes": ["Wavevectors q are in the reciprocal axes of the conventional cell.", "The remaining notes are on the crystal's structure and ground state.", "In our tests on oxides, the gap in r²SCAN with a U missed measured ones by 0.5 eV on average, and was about as often too wide as too narrow.", "r²SCAN+U can choose the wrong magnetic order, or give one to a crystal that really has none.", "With a U, an order of the d orbitals can distort a crystal far more than it really does."], "caution": "Some of these results are doubtful; see the notes after them.", "values": {"conductivity_W_per_m_K": null}, "structure": {"cell": {"a": 10.239, "b": 5.908, "c": 5.887, "beta": 124.94}, "sites": [["Mg", "2a", 0, 0, 0], ["Fe", "2a", 0.377, 0, 0.1314], ["Ga", "2a", 0.3757, 0, 0.6394], ["Ga", "2a", 0.7585, 0, 0.2763], ["Ga", "4b", 0.1313, 0.2439, 0.6383], ["O", "2a", 0.1277, 0, 0.8536], ["O", "2a", 0.1382, 0, 0.4096], ["O", "2a", 0.6228, 0, 0.8728], ["O", "2a", 0.6301, 0, 0.4102], ["O", "4b", 0.3627, 0.2349, 0.8576], ["O", "4b", 0.3898, 0.2407, 0.407]], "relaxed_in": "r²SCAN+U (U = 2.5 eV on Fe)", "starting_structure": "a calculated one from the Alexandria database"}, "ground_state": {"method": "r²SCAN+U", "program": "our DFT code", "energy_above_hull_meV_per_atom": 46, "magnetic_order": "antiferromagnetic"}, "notes_on_the_results": {"notes": ["No conductivity was calculated, since the Boltzmann equation needs every phonon to be real.", "There are imaginary modes at 3 of the 6 wavevectors that were calculated. The lowest calculated mode is 156i cm⁻¹ at the zone-boundary point q = (1, 0, 0). It has 90% of its kinetic energy on O. O moves furthest. So the crystal would distort at 0 K, unless zero-point motion prevents it. Heat can make such a structure stable, which harmonic phonons can't show.", "Its d or f orbitals are ordered, and how its modes split depends on which of their states the search found.", "The remaining notes are on the crystal's structure and ground state.", "The crystal's structure is within 0.1 Å of space group R3m.", "The crystal's relaxation began in space group R3m with 14 atoms in the primitive cell, and didn't keep that symmetry."]}, "run_times": {"this_property": ["Our DFT code, r²SCAN+U single point, 210 runs (spin-polarised): from 45 s (28 atoms, 192 k-points) to 8.1 min (56 atoms, 96 k-points) on 16 vCPUs, summing to 9.7 h.", "Our DFT code, PBEsol+U single point, 2 runs (28 atoms, 32 k-points, spin-polarised): 41 to 51 s each on 4 vCPUs (Intel Xeon).", "Our DFT code, PBEsol+U single point (28 atoms, 192 k-points, spin-polarised): 32 s on 16 vCPUs (AMD EPYC).", "Our DFT code, PBEsol+U search for the lowest filling of the orbitals (28 atoms, 15 k-points, spin-polarised, light settings): 2.8 min on 4 vCPUs (Intel Xeon).", "Our DFT code, PBEsol+U relaxation, 2 runs (28 atoms, spin-polarised): 38 s (160 k-points, 2 steps) and 53 s (64 k-points, 6 steps) on 16 vCPUs.", "Our DFT code, PBEsol+U single point with band energies, 2 runs (28 atoms, 160 k-points, spin-polarised): 54 s (bands at 26 k-points) and 81 s (bands at 150 k-points) on 16 vCPUs (AMD EPYC).", "Our DFT code, PBEsol+U DFPT permittivity and Born charges with their ground state (28 atoms, 160 k-points, 640-point k-mesh for the field's response in a reduced basis, spin-polarised): 9.7 min on 32 vCPUs (AMD EPYC).", "phonopy, phonon spectrum and thermal properties from given force constants (14 atoms): 27 s on 4 vCPUs (Intel Xeon).", "phonopy, phonon density of states from given force constants (14 atoms): 12 s on 4 vCPUs (Intel Xeon).", "Together these used 162 vCPU-hours."]}}